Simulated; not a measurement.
{"material": "Ti₂Pd on ZnO(0001)", "family": "contacts to zinc oxide and gallium oxide", "design": {"semiconductor": "ZnO", "face": "(0001)", "contact": "Ti2Pd"}, "name": "Ti₂Pd on ZnO(0001)", "semiconductor": "ZnO", "semiconductor_face": "(0001)", "contact": "Ti2Pd", "contact_structure": "relaxed from COD 1522585", "contact_space_group": "I4/mmm", "spin": "none, so any magnetic order is left out", "terminating_element": null, "segregated_element": null, "method": "Periodic cells of alternating semiconductor and contact, each with two interfaces and its own orientation of the contact, which takes the strain. The learned potential PET-MAD chose each cell's endings and arrangement. Our DFT code then relaxed all but the semiconductor's middle in r²SCAN (PAW, 480 eV). A barrier joins r²SCAN's Fermi level to the bulk's HSE06 band edges through the electrostatic potential in that middle, with spin–orbit coupling in the valence edge. It is the named face's, and the interface energy is the mean of that face's and the opposite one's. The interface energy is against the bulk semiconductor and the strained contact, whose strain energy is the learned potential's, at the chemical potentials given, which are in the middle of any range that is left free, and against the pure element for any added atoms. That with no reservoir has each cell at the potentials that favour it least, of those that the two crystals allow. A relaxation has settled once its forces are under 0.12 eV/Å and the next step promises under 0.03 eV, or once they are under 0.35 eV/Å and two steps have gained under 0.03 eV.", "check_against_measurements": {"summary": "This method failed its comparison with measurements on such contacts. Against published electron barriers of 28 contacts on ZnO and β-Ga₂O₃, it was 0.57 eV off (root mean square), and 0.28 eV too low on average. The difference between two contacts was 0.75 eV off, which is worse than the 0.25 eV of predicting none, as it makes barriers vary with the metal far more than measured ones do. Compounds and interface energies are unchecked. That comparison came before the search was made to favour stoichiometric faces, and a rerun of most of its cases was still worse than predicting none. The calculated gaps of ZnO and β-Ga₂O₃ are only 2.50 and 4.19 eV, against a measured 3.35 (as quoted in Allen's thesis, University of Canterbury, 2008) and 4.88 (as quoted by Mock et al., Physical Review B 96, 245205, 2017), so hole barriers are probably too low. So these values are this method's, and aren't known to be a real contact's.", "properties": {}}, "notes": ["on this polar face the barrier is rough, as the potential's slope in the semiconductor's middle is followed in a straight line to the face", "every interface is clean and at 0 K; the search lets the outer 3 to 4 Å of each crystal mix, which for a reactive metal can take up most or all of the contact, as that may be only 11 Å thick", "the search is short and can miss the lowest arrangement, and the barriers have no image lowering or band bending", "the k-mesh is shifted to leave out the zone's centre, so states at a band's very edge aren't sampled; a negative barrier means that the Fermi level lies in the band, and its size is rough", "VASP supplied the band edges' small steps from the k-mesh to the true extrema, and the spin–orbit shift", "in choosing the cells, any more or less O than a stoichiometric face has was priced at whichever end of the semiconductor's range of chemical potentials favours it least", "the search could add or remove outer atoms, so the element that meets the contact needn't be the one that usually ends this face"], "caution": "Some of these results are doubtful; see the notes after them.", "electron_barrier_eV": -0.58, "hole_barrier_eV": 3.08, "hse06_band_gap_eV": 2.5, "interface_energy_J_per_m2": -3.95, "interface_energy_with_no_reservoir_J_per_m2": -1.58, "values_are": "means over the cells", "cells_without_a_result": 0, "barrier_standard_error_eV": 0.27, "barrier_standard_error_is": "from the 0.27 eV by which such a contact's cells usually scatter", "chemical_potentials_against_the_elements_eV": {"Zn": -1.64, "O": -1.64, "Ti": -0.35, "Pd": -0.7}, "cells": [{"contact_face": "(101)", "contact_strains_percent": [4.8, -6.0], "area_angstrom2": 63.6, "formula": "O66Pd16Ti39Zn56", "electron_barrier_eV": -0.58, "hole_barrier_eV": 3.08, "interface_energy_J_per_m2": -3.95, "rough_electron_barrier_at_the_opposite_face_eV": -0.26, "depth_of_the_deepest_atom_whose_bonding_differs_from_the_bulks_angstrom": 5.4, "k_mesh": [6, 2, 1], "largest_force_eV_per_angstrom": 0.104, "relaxation_settled": true, "thickest_mixed_layer_angstrom": 1.4, "contact_atoms": 55, "contact_atoms_over_3.6_angstrom_from_the_semiconductors": 24, "structure_from_the_learned_potential": {"lattice_angstrom": [[0.0, 5.61, 0.0], [-11.336, -2.805, 0.0], [-3.195, -0.91, 35.993]], "species": ["Ti", "Ti", "Ti", "Ti", "Pd", "Pd", "Pd", "Pd", "O", "O", "O", "Ti", "O", "Ti", "Ti", "Ti", "Ti", "Ti", "Ti", "Ti", "O", "O", "O", "O", "Zn", "Zn", "Zn", "Zn", "Zn", "Zn", "Zn", "O", "O", "O", "O", "O", "O", "O", "Zn", "Zn", "Zn", "Zn", "Zn", "Zn", "Zn", "O", "O", "O", "O", "O", "O", "O", "Zn", "Zn", "Zn", "Zn", "Zn", "Zn", "Zn", "O", "O", "O", "O", "O", "O", "O", "Zn", "Zn", "Zn", "Zn", "Zn", "Zn", "Zn", "O", "O", "O", "O", "O", "O", "O", "Zn", "Zn", "Zn", "Zn", "Zn", "Zn", "Zn", "O", "O", "O", "O", "O", "O", "O", "Zn", "Zn", "Zn", "Zn", "Zn", "Zn", "Zn", "O", "O", "O", "O", "O", "O", "O", "Zn", "Zn", "Zn", "Zn", "Zn", "Zn", "Zn", "Zn", "Zn", "O", "O", "O", "O", "Zn", "Zn", "Zn", "Zn", "Zn", "O", "O", "O", "O", "O", "O", "O", "Ti", "O", "O", "O", "Ti", "Ti", "Ti", "Ti", "Ti", "Ti", "O", "O", "Pd", "Pd", "Pd", "Pd", "Ti", "Ti", "Ti", "Ti", "Ti", "Ti", "Ti", "Ti", "Pd", "Pd", "Pd", "Pd", "Ti", "Ti", "Ti", "Ti", "Ti", "Ti", "Ti", "Ti", "Pd", "Pd", "Pd", "Pd", "Ti", "Ti", "Ti", "Ti"], "cartesian_positions_angstrom": [[-4.638, -1.129, -14.933], [-1.763, 3.73, -14.932], [-7.48, -0.404, -14.837], [-10.271, 0.268, -14.814], [-0.889, 1.17, -14.509], [-3.854, 1.891, -14.444], [-6.668, 2.525, -14.4], [-9.471, -2.403, -14.393], [-4.553, -0.806, -12.926], [-1.69, 4.037, -12.938], [-7.396, -0.106, -12.831], [-2.742, 0.188, -12.861], [-10.264, 0.529, -12.772], [-11.27, 2.333, -12.514], [-8.376, 1.611, -12.376], [-5.488, 0.958, -12.375], [-6.318, 3.907, -12.337], [-9.237, -1.13, -12.2], [-3.487, 3.229, -12.235], [-0.748, 2.381, -12.138], [-1.353, 0.569, -11.519], [-7.842, 3.331, -11.322], [-5.16, 2.743, -11.272], [-2.312, 2.87, -10.806], [-3.289, 1.266, -10.167], [-9.968, 1.801, -10.135], [-6.691, 1.844, -10.068], [-5.14, -0.399, -10.048], [-1.097, 4.286, -10.051], [-10.694, -1.096, -9.959], [-8.195, -0.136, -9.947], [-3.251, 1.76, -8.255], [-4.892, -0.929, -8.183], [-1.609, 4.604, -8.213], [-6.492, 1.958, -8.166], [-11.303, -0.98, -8.117], [-8.082, -0.825, -8.126], [-9.713, 1.896, -8.142], [-4.806, 2.803, -7.572], [-1.659, 2.71, -7.56], [-8.123, 2.9, -7.526], [-3.222, -0.086, -7.515], [-0.032, 5.566, -7.466], [-6.45, 0.069, -7.446], [-9.738, 0.05, -7.419], [-9.727, 0.012, -5.491], [-6.465, 0.024, -5.513], [-8.094, 2.832, -5.561], [-3.231, -0.022, -5.566], [-4.841, 2.804, -5.597], [-0.014, -0.012, -5.524], [-1.635, 2.782, -5.595], [-0.024, 1.864, -4.89], [-8.091, -0.92, -4.883], [-9.704, 1.897, -4.885], [-4.851, -0.951, -4.894], [-6.469, 1.908, -4.897], [-1.627, 4.636, -4.892], [-3.247, 1.848, -4.902], [0.0, 1.87, -2.929], [-8.097, -0.935, -2.929], [-9.716, 1.87, -2.929], [-4.858, -0.935, -2.929], [-6.478, 1.87, -2.929], [-1.619, 4.675, -2.929], [-3.239, 1.87, -2.929], [-9.716, 0.0, -2.296], [-6.478, 0.0, -2.296], [-8.097, 2.805, -2.296], [-3.239, 0.0, -2.296], [-4.858, 2.805, -2.296], [0.0, 0.0, -2.296], [-1.619, 2.805, -2.296], [-9.716, 0.0, -0.316], [-6.478, 0.0, -0.316], [-8.097, 2.805, -0.316], [-3.239, 0.0, -0.316], [-4.858, 2.805, -0.316], [0.0, 0.0, -0.316], [-1.619, 2.805, -0.316], [0.0, 1.87, 0.316], [-8.097, -0.935, 0.316], [-9.716, 1.87, 0.316], [-4.858, -0.935, 0.316], [-6.478, 1.87, 0.316], [-1.619, 4.675, 0.316], [-3.239, 1.87, 0.316], [0.0, 1.87, 2.296], [-8.097, -0.935, 2.296], [-9.716, 1.87, 2.296], [-4.858, -0.935, 2.296], [-6.478, 1.87, 2.296], [-1.619, 4.675, 2.296], [-3.239, 1.87, 2.296], [-9.716, 0.0, 2.929], [-6.478, 0.0, 2.929], [-8.097, 2.805, 2.929], [-3.239, 0.0, 2.929], [-4.858, 2.805, 2.929], [0.0, 0.0, 2.929], [-1.619, 2.805, 2.929], [-9.736, -0.018, 4.954], [-6.469, -0.009, 4.947], [-8.087, 2.786, 4.947], [-3.277, 0.022, 4.918], [-4.823, 2.772, 4.949], [-0.014, 0.003, 4.959], [-1.602, 2.892, 4.848], [-0.066, 1.878, 5.336], [-8.085, -0.941, 5.513], [-9.718, 1.864, 5.513], [-4.848, -0.97, 5.54], [-6.444, 1.861, 5.553], [-1.682, 4.721, 5.55], [-3.173, 1.872, 5.688], [-1.916, 2.456, 7.715], [-9.825, -0.045, 8.1], [-9.8, 1.823, 7.522], [-4.918, -1.02, 7.584], [-6.561, 1.86, 7.61], [-1.725, 4.477, 7.552], [-6.507, -0.028, 8.147], [-8.201, 2.829, 8.079], [-0.145, 5.409, 8.142], [-4.967, 2.777, 8.289], [-3.27, -0.202, 8.235], [-0.146, 1.763, 8.425], [-8.163, -0.896, 7.526], [-3.466, 1.639, 8.85], [-9.909, 0.146, 10.2], [-8.629, 3.299, 9.996], [-5.024, 2.876, 10.398], [-0.136, 5.374, 10.186], [-11.513, -1.06, 10.569], [-6.395, -0.131, 10.25], [-3.247, -0.347, 10.439], [-1.708, 2.844, 10.45], [-8.23, -0.667, 10.926], [-3.317, 1.657, 10.802], [-9.764, 2.072, 10.943], [-6.251, 1.659, 11.2], [-1.711, 4.487, 11.477], [-4.86, -0.894, 11.392], [-8.105, 1.258, 11.624], [-1.454, 0.774, 12.105], [0.346, 3.34, 12.852], [-9.038, -1.376, 13.121], [-3.524, 3.13, 13.125], [-6.366, 3.653, 13.152], [-8.256, 1.666, 13.56], [-11.258, 3.073, 13.437], [-5.368, 1.112, 13.702], [-2.679, 0.536, 13.712], [-7.407, -0.518, 15.07], [-10.192, 0.144, 15.149], [-1.637, 3.755, 14.754], [-4.601, 4.414, 15.014], [-9.465, 3.163, 15.649], [-0.906, 1.162, 15.676], [-3.698, 1.948, 15.745], [-6.62, 2.513, 15.721], [-8.485, 1.162, 17.023], [0.011, 4.653, 17.02], [-2.79, -0.31, 16.902], [-5.622, 0.459, 17.004], [-7.661, -1.426, 17.745], [-10.462, -0.752, 17.779], [-1.939, 2.748, 17.663], [-4.834, 3.489, 17.752], [-9.54, 2.787, 19.091], [-1.027, 0.705, 19.086], [-3.824, 1.377, 18.967], [-6.7, 2.082, 19.028], [-8.739, 0.222, 19.712], [-0.23, 3.718, 19.711], [-3.02, 4.402, 19.654], [-5.885, -0.486, 19.739]]}, "structure_relaxed_in_r2scan": {"lattice_angstrom": [[0.0, 5.61, 0.0], [-11.336, -2.805, 0.0], [-3.193, -0.879, 35.941]], "species": ["Ti", "Ti", "Ti", "Ti", "Pd", "Pd", "Pd", "Pd", "O", "O", "O", "Ti", "O", "Ti", "Ti", "Ti", "Ti", "Ti", "Ti", "Ti", "O", "O", "O", "O", "Zn", "Zn", "Zn", "Zn", "Zn", "Zn", "Zn", "O", "O", "O", "O", "O", "O", "O", "Zn", "Zn", "Zn", "Zn", "Zn", "Zn", "Zn", "O", "O", "O", "O", "O", "O", "O", "Zn", "Zn", "Zn", "Zn", "Zn", "Zn", "Zn", "O", "O", "O", "O", "O", "O", "O", "Zn", "Zn", "Zn", "Zn", "Zn", "Zn", "Zn", "O", "O", "O", "O", "O", "O", "O", "Zn", "Zn", "Zn", "Zn", "Zn", "Zn", "Zn", "O", "O", "O", "O", "O", "O", "O", "Zn", "Zn", "Zn", "Zn", "Zn", "Zn", "Zn", "O", "O", "O", "O", "O", "O", "O", "Zn", "Zn", "Zn", "Zn", "Zn", "Zn", "Zn", "Zn", "Zn", "O", "O", "O", "O", "Zn", "Zn", "Zn", "Zn", "Zn", "O", "O", "O", "O", "O", "O", "O", "Ti", "O", "O", "O", "Ti", "Ti", "Ti", "Ti", "Ti", "Ti", "O", "O", "Pd", "Pd", "Pd", "Pd", "Ti", "Ti", "Ti", "Ti", "Ti", "Ti", "Ti", "Ti", "Pd", "Pd", "Pd", "Pd", "Ti", "Ti", "Ti", "Ti", "Ti", "Ti", "Ti", "Ti", "Pd", "Pd", "Pd", "Pd", "Ti", "Ti", "Ti", "Ti"], "cartesian_positions_angstrom": [[-4.648, -1.113, -14.94], [-1.761, 3.708, -14.952], [-7.464, -0.399, -14.827], [-10.248, 0.23, -14.816], [-0.871, 1.188, -14.563], [-3.86, 1.914, -14.45], [-6.674, 2.571, -14.362], [-9.45, -2.374, -14.406], [-4.544, -0.828, -12.922], [-1.692, 3.997, -12.967], [-7.398, -0.119, -12.826], [-2.748, 0.165, -12.938], [-10.244, 0.49, -12.782], [-11.281, 2.292, -12.622], [-8.397, 1.574, -12.411], [-5.488, 0.926, -12.394], [-6.325, 3.916, -12.276], [-9.307, -1.204, -12.116], [-3.478, 3.186, -12.219], [-0.756, 2.303, -12.156], [-1.358, 0.52, -11.58], [-7.866, 3.324, -11.311], [-5.163, 2.71, -11.292], [-2.334, 2.884, -10.773], [-3.289, 1.238, -10.182], [-9.985, 1.9, -10.165], [-6.69, 1.775, -10.117], [-5.126, -0.405, -10.036], [-1.074, 4.267, -10.09], [-10.749, -0.946, -9.915], [-8.239, -0.113, -9.947], [-3.243, 1.768, -8.247], [-4.903, -0.936, -8.18], [-1.596, 4.623, -8.239], [-6.492, 1.952, -8.2], [-11.301, -0.952, -8.072], [-8.085, -0.818, -8.132], [-9.704, 1.92, -8.169], [-4.81, 2.793, -7.582], [-1.668, 2.739, -7.558], [-8.107, 2.903, -7.541], [-3.222, -0.081, -7.534], [-0.024, 5.578, -7.473], [-6.455, 0.073, -7.446], [-9.723, 0.08, -7.41], [-9.72, 0.02, -5.484], [-6.462, 0.026, -5.512], [-8.09, 2.833, -5.571], [-3.23, -0.021, -5.573], [-4.843, 2.803, -5.599], [-0.01, -0.008, -5.525], [-1.635, 2.79, -5.585], [-0.022, 1.871, -4.898], [-8.086, -0.92, -4.887], [-9.7, 1.906, -4.886], [-4.845, -0.95, -4.902], [-6.467, 1.91, -4.9], [-1.625, 4.646, -4.896], [-3.246, 1.85, -4.909], [0.0, 1.87, -2.929], [-8.097, -0.935, -2.929], [-9.716, 1.87, -2.929], [-4.858, -0.935, -2.929], [-6.478, 1.87, -2.929], [-1.619, 4.675, -2.929], [-3.239, 1.87, -2.929], [-9.716, 0.0, -2.296], [-6.478, 0.0, -2.296], [-8.097, 2.805, -2.296], [-3.239, 0.0, -2.296], [-4.858, 2.805, -2.296], [0.0, 0.0, -2.296], [-1.619, 2.805, -2.296], [-9.716, 0.0, -0.316], [-6.478, 0.0, -0.316], [-8.097, 2.805, -0.316], [-3.239, 0.0, -0.316], [-4.858, 2.805, -0.316], [0.0, 0.0, -0.316], [-1.619, 2.805, -0.316], [0.0, 1.87, 0.316], [-8.097, -0.935, 0.316], [-9.716, 1.87, 0.316], [-4.858, -0.935, 0.316], [-6.478, 1.87, 0.316], [-1.619, 4.675, 0.316], [-3.239, 1.87, 0.316], [0.0, 1.87, 2.296], [-8.097, -0.935, 2.296], [-9.716, 1.87, 2.296], [-4.858, -0.935, 2.296], [-6.478, 1.87, 2.296], [-1.619, 4.675, 2.296], [-3.239, 1.87, 2.296], [-9.716, 0.0, 2.929], [-6.478, 0.0, 2.929], [-8.097, 2.805, 2.929], [-3.239, 0.0, 2.929], [-4.858, 2.805, 2.929], [0.0, 0.0, 2.929], [-1.619, 2.805, 2.929], [-9.754, -0.027, 4.952], [-6.478, -0.011, 4.942], [-8.092, 2.783, 4.946], [-3.288, 0.025, 4.911], [-4.834, 2.772, 4.946], [-0.016, 0.008, 4.956], [-1.609, 2.914, 4.838], [-0.095, 1.882, 5.354], [-8.095, -0.94, 5.522], [-9.726, 1.862, 5.525], [-4.851, -0.968, 5.559], [-6.446, 1.856, 5.573], [-1.694, 4.725, 5.578], [-3.176, 1.873, 5.669], [-1.87, 2.433, 7.705], [-9.814, -0.042, 8.127], [-9.787, 1.825, 7.525], [-4.918, -1.011, 7.595], [-6.545, 1.858, 7.626], [-1.713, 4.475, 7.568], [-6.501, -0.029, 8.188], [-8.184, 2.835, 8.09], [-0.139, 5.418, 8.158], [-4.932, 2.775, 8.299], [-3.259, -0.209, 8.275], [-0.12, 1.765, 8.46], [-8.152, -0.889, 7.525], [-3.424, 1.653, 8.854], [-9.86, 0.126, 10.213], [-8.584, 3.306, 10.0], [-5.033, 2.87, 10.376], [-0.108, 5.334, 10.177], [-11.502, -1.07, 10.63], [-6.398, -0.137, 10.273], [-3.261, -0.368, 10.412], [-1.681, 2.825, 10.45], [-8.212, -0.662, 10.963], [-3.245, 1.638, 10.812], [-9.742, 2.061, 10.885], [-6.227, 1.66, 11.216], [-1.74, 4.471, 11.476], [-4.846, -0.957, 11.418], [-8.101, 1.247, 11.642], [-1.453, 0.76, 12.068], [0.34, 3.318, 12.809], [-9.051, -1.4, 13.102], [-3.515, 3.069, 13.103], [-6.381, 3.628, 13.163], [-8.302, 1.649, 13.553], [-11.278, 3.081, 13.451], [-5.4, 1.104, 13.783], [-2.672, 0.491, 13.716], [-7.432, -0.48, 15.036], [-10.209, 0.175, 15.136], [-1.598, 3.734, 14.732], [-4.578, 4.407, 14.962], [-9.469, 3.196, 15.655], [-0.926, 1.139, 15.66], [-3.689, 1.967, 15.774], [-6.612, 2.578, 15.773], [-8.476, 1.196, 16.994], [0.015, 4.673, 16.983], [-2.785, -0.363, 16.867], [-5.612, 0.445, 16.939], [-7.66, -1.368, 17.744], [-10.442, -0.71, 17.744], [-1.904, 2.749, 17.621], [-4.83, 3.498, 17.74], [-9.551, 2.798, 19.031], [-1.014, 0.716, 19.022], [-3.832, 1.316, 18.82], [-6.707, 2.074, 18.94], [-8.748, 0.268, 19.713], [-0.238, 3.732, 19.683], [-2.997, 4.362, 19.654], [-5.877, -0.475, 19.725]]}}], "notes_on_the_results": {"notes": ["in cell 1 one or more of the contact's atoms have at least four O neighbours, as in their oxide, which the mixed layer's thickness can miss; the barrier is that of this reacted interface", "in cell 1 the two interfaces together hold much more O than the semiconductor's formula gives, as the search could add and remove atoms; a real contact with less O to draw on could have another barrier", "at electron barriers under 0.37 eV the Fermi level is inside r²SCAN's own conduction band, whose electrons may hold the barrier up", "a negative interface energy may mean that the two crystals gain by reacting, or may come from where a free chemical potential was put in its range. The barrier is that of the arrangements found, and another search could give a different one", "the search could add or remove atoms at the chemical potentials given, as if from a reservoir, and the interface energy includes what that gained; had the two crystals been their only source, with pure elements left over, the same cells would give −1.58 J/m², or less if those elements reacted in turn"]}, "run_times": ["structure search with the learned potential PET-MAD (177 atoms): 1,201 s on 16 vCPUs (AMD EPYC).", "r²SCAN relaxation in our DFT code (177 atoms): 524 s on 16 vCPUs (AMD EPYC).", "r²SCAN single point in our DFT code (177 atoms): 1,123 s on 16 vCPUs (AMD EPYC)."]}